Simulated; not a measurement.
{"formula": "CaMg2F6", "space_group": "C2/m", "property": "surface energy and band edges", "of": {"face": "(0 1 0)", "termination": "CaMg2F6, with CaMg2F6 at 1.91 Å beneath it as cut"}, "method": {"name": "r²SCAN on a slab, with HSE06 for the band edges that are marked so", "program": "dft", "known_error": "In our tests on ten faces, ionisation energies were on average 0.4 eV off in HSE06 and 0.8 in r²SCAN, and up to 1.1 and 1.7 too low (MgO), and seven faces' affinities 0.3 and 0.4 eV off on average, and up to 0.9 and 1.2; the surface energy is untested."}, "notes": ["The band edges are the crystal's own, and leave out the face's states in the gap.", "The cut breaks 6.5 Ca–F (2.33 Å) and 6.5 Mg–F (1.95 Å) bonds per nm², for the two new faces together.", "The slab is bare and stoichiometric. A learned potential (PET-OMat) chose its cut and starting positions, from which r²SCAN relaxed it, with its middle held. A reconstruction may have been missed.", "The remaining notes are on the crystal's structure and ground state.", "The gap of a halide in r²SCAN is typically 25 to 35% too narrow, by our tests."], "caution": "Some of these results are doubtful; see the notes after them.", "values": {"surface_energy_J_per_m2": 0.71, "ionisation_energy_eV": 8.68, "electron_affinity_eV": 0.72, "ionisation_energy_hse06_eV": 9.78, "electron_affinity_hse06_eV": 0.43, "gap_at_face_eV": 6.97, "filled_surface_states_above_valence_top_eV": 0.74, "empty_surface_states_below_conduction_bottom_eV": 0.24, "tensile_surface_stress_averaged_over_directions_N_per_m": 0.8, "outer_atoms_move_out_from_slab_middle_A": {"F": {"least": -0.09, "greatest": 0.29}, "Mg": -0.03, "Ca": -0.27}}, "structure": {"cell": {"a": 9.929, "b": 3.816, "c": 7.023, "beta": 118.04}, "sites": [["Ca", "2a", 0, 0, 0], ["Mg", "4i", 0.1732, 0, 0.5976], ["F", "4i", 0.0158, 0, 0.69], ["F", "4i", 0.2926, 0, 0.4208], ["F", "4i", 0.3482, 0, 0.8833]], "relaxed_in": "r²SCAN", "starting_structure": "a calculated one from the Alexandria database", "slab": {"atoms": 81, "thickness_A": 17.2, "surface_cell": {"a": 7.02, "b": 9.07, "gamma": 75.0}}}, "ground_state": {"method": "r²SCAN", "program": "dft", "energy_above_hull_meV_per_atom": 41, "magnetic_order": "none"}, "notes_on_the_results": {"notes": ["The lowest of the face's empty states lies only 0.97 eV under the vacuum level, and so may reach well outside the face.", "The gap is wider than any in our tests, so the band edges may be off by more than in those."]}, "run_times": {"this_property": ["The learned potential PET-OMat, first guess at the structure, which DFT may not use (9 atoms): 6 s on 4 vCPUs (AMD EPYC).", "The learned potential PET-OMat, screening and relaxations of candidate slabs, 3 runs (at most 128 atoms): from 38 s (1 face) to 3.8 min (13 faces) on 16 vCPUs, summing to 5.2 min.", "r²SCAN relaxation in a fixed cell (27 atoms, 12 k-points, cell with vacuum, 5 steps): 25 s on 4 vCPUs (AMD EPYC).", "r²SCAN single point, 4 runs: from 5 s (9 atoms, 108 k-points) to 28 s (27 atoms, 12 k-points, cell with vacuum) on 4 vCPUs, summing to 54 s.", "r²SCAN relaxation in a fixed cell, 5 runs (cell with vacuum): from 18 s (27 atoms, 15 k-points, 6 steps) to 37 s (81 atoms, 6 k-points, 6 steps) on 16 vCPUs (Intel Xeon), summing to 2.5 min.", "r²SCAN single point, 4 runs (cell with vacuum): from 24 s (45 atoms, 12 k-points) to 33 s (81 atoms, 9 k-points) on 16 vCPUs (Intel Xeon), summing to 1.9 min.", "r²SCAN single point, 4 runs (cell with vacuum): from 23 s (27 atoms, 6 k-points) to 53 s (54 atoms, 4 k-points) on 4 vCPUs (Intel Xeon), summing to 2.5 min.", "r²SCAN single point with band energies, 3 runs (cell with vacuum): from 53 s (45 atoms, 12 k-points, bands at 29 k-points) to 61 s (81 atoms, 9 k-points, bands at 17 k-points) on 16 vCPUs (Intel Xeon), summing to 2.8 min.", "r²SCAN single point with band energies, 2 runs (9 atoms, bands at 1 k-point): 6 s (50 k-points) and 8 s (81 k-points) on 4 vCPUs (Intel Xeon).", "HSE06 single point with band energies (9 atoms, 50 k-points, bands at 3 k-points): 7 s on 16 vCPUs (AMD EPYC 9R45).", "HSE06 single point, 3 runs (cell with vacuum): from 45 s (27 atoms, 6 k-points) to 55 s (27 atoms, 8 k-points) on 16 vCPUs (Intel Xeon), summing to 2.5 min.", "Together these used 4.3 vCPU-hours.", "These runs were for 3 cuts of its faces together."]}}